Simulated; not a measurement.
{"formula": "NiAuTe2", "space_group": "R-3m", "property": "Mössbauer parameters", "of": {"nucleus": "197Au"}, "method": {"name": "r²SCAN+rVV10", "program": "dft", "known_error": "Those of linear gold(I) were 11 to 38% too small, and those of square-planar gold(III) up to 1.9 mm/s off, most of all where the measured one is near zero. These runs use the DFT code's usual PAW data, as the ground state did."}, "notes": ["The hyperfine field rests on the calculated magnetic order, leaves out its orbital and dipolar parts, which can be as large, and isn't given as a value. It has hardly been tested at this nucleus, and may be several times off.", "Spin–orbit coupling is left out, which can move the gradients at and beside Au and Te. In our tests it moved some heavy elements' by next to nothing, and Bi's in Bi₂Se₃ by over half.", "The gradients are those of the magnetic state, whose order, uneven filling of the orbitals or slight distortion can give a site a gradient or an asymmetry that the structure's symmetry forbids.", "The line was fitted to shifts from −1.47 to +2.45 mm/s, so one outside that range may be further off.", "The remaining notes are on the crystal's structure and ground state.", "r²SCAN+rVV10 can give a metal moments that are too large, or that the real one lacks, and can choose the wrong order."], "values": {"sites": {"Au": {"isomer_shift_mm_per_s": null, "quadrupole_splitting_mm_per_s": -4.09, "Vzz_1e21_V_per_m2": -38.6, "asymmetry": 0, "Vzz_axis": "along c (towards a neighbouring Te)", "contact_hyperfine_field_T": null}}}, "structure": {"cell": {"a": 3.788, "c": 23.794}, "sites": [["Ni", "3a", 0, 0, 0], ["Au", "3b", 0, 0, 0.5], ["Te", "6c", 0, 0, 0.3915]], "relaxed_in": "r²SCAN+rVV10", "starting_structure": "a calculated one from the Alexandria database"}, "ground_state": {"method": "r²SCAN+rVV10", "program": "dft", "energy_above_hull_meV_per_atom": 123, "magnetic_order": "antiferromagnetic"}, "notes_on_the_results": {"notes": ["The parameters are for atoms at rest. Velocities are for the γ ray of 77.3 keV. The splitting has the sign of eQVzz, for the ground level's tabulated quadrupole moment Q of +547 mb (Stone, IAEA, INDC(NDS)-0833, 2021).", "At Au the isomer shift comes out as +2.55 mm/s.", "At Au the calculation gives a contact hyperfine field of zero.", "By Löwdin's projections in the DFT code, Au's d orbitals hold 9.76 electrons, and dxy + dx²−y² − (dxz + dyz)/2 − dz² is +0.18, with z along the axis of Vzz. These counts move charge from anions to cations, so they compare only between sites with like neighbours, and to about 0.03 electron. A positive imbalance makes Vzz more positive, but uneven p orbitals, which aren't counted, often outweigh it.", "The isomer shift is against a source in Pt, from the density at the nucleus by a straight line that is fitted to the measured shifts of 12 sites. It misses those by nearly a fifth of their range, so the shift isn't given as a value."]}, "run_times": {"this_property": ["r²SCAN+rVV10 single point with electric field gradients (8 atoms, 2,312 k-points, spin-polarised): 5.6 min on 16 vCPUs (Intel Xeon).", "r²SCAN+rVV10 single point with electric field gradients on a coarser k-mesh as a check (8 atoms, 1,323 k-points, spin-polarised): 80 s on 16 vCPUs (Intel Xeon).", "r²SCAN+rVV10 single point (8 atoms, 578 k-points, spin-polarised): 34 s on 16 vCPUs (AMD EPYC).", "Together these used 2.0 vCPU-hours."]}}